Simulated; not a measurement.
{"formula": "InGaTe2", "space_group": "I4/mcm", "property": "orbital make-up of the electronic states", "method": {"name": "r²SCAN+rVV10, with Löwdin's projections of the states", "program": "our DFT code", "known_error": "In our tests on 61 crystals, our DFT code and VASP agreed within 0.05 eV on a centre and 1 point on a share nine times in ten, but another choice of orbitals often changes a share by 10 to 60% of itself, and typically moves a centre by 0.1 eV, or by 0.3 for an early metal's d and 0.7 for a metal's p."}, "notes": ["Our DFT code projects the states on free atoms' orbitals, made orthogonal by Löwdin's method, and our own script averages over energy, so counts and shares are approximate.", "A shell's centre is the mean energy of the middle 80% of its filled states, over all its element's atoms, and its marks are the means around their 10% and 90% points. Its count includes its share of the bonds, so a formally empty shell has one too.", "Energies are from the Fermi level, and states are counted down to −17 eV. A shell may have gaps between its marks, so its centre is a mean and needn't be a level. Weight in a distant band can pull a mark far out, and the centre too.", "Densities of states are of both spins, and are converged to about 5%, except beside narrow peaks and in dips. Those at the Fermi level are averaged over about 0.1 eV, so beside a steep edge they take in its tail.", "The rest of the states lies in shells that aren't named, such as most elements' outer s, or in no orbital, as between the atoms.", "These states are calculated without spin–orbit coupling, which would split In 5p and Te 5p."], "caution": "The crystal's structure or ground state is in some doubt; see the notes after the results.", "values": {"filled_shells": {"In 5s": {"electrons_per_atom": 1.8, "centre_eV": -3.93, "lower_mark_eV": -6.5, "upper_mark_eV": -1.0}, "In 5p": {"electrons_per_atom": 1.2, "centre_eV": null, "lower_mark_eV": null, "upper_mark_eV": -1.9}, "Ga 4s": {"electrons_per_atom": 1.2, "centre_eV": -7.32, "lower_mark_eV": -12.6, "upper_mark_eV": -4.1}, "Ga 4p": {"electrons_per_atom": 1.9, "centre_eV": null, "lower_mark_eV": null, "upper_mark_eV": -2.0}, "Te 5s": {"electrons_per_atom": 1.7, "centre_eV": -11.37, "lower_mark_eV": -12.7, "upper_mark_eV": -6.6}, "Te 5p": {"electrons_per_atom": 4.2, "centre_eV": -2.98, "lower_mark_eV": -6.2, "upper_mark_eV": -1.3}}, "states_at_the_fermi_level_per_eV_per_atom": 0.049, "mean_states_per_eV_per_atom_in_ranges_from_the_fermi_level": {"−1.5 to 0 eV": 0.28, "−0.3 to 0 eV": 0.045, "0 to 0.3 eV": 0.061, "0 to 1.5 eV": 0.26}, "shares_at_the_fermi_level_percent": {"Te 5p": 35, "In 5p": 34, "In 5s": 17, "Te 5s": 6, "Ga 4s": 4, "Ga 4p": 2, "the rest": 2}, "states_at_the_fermi_level_per_eV_per_atom_of_its_element": {"In 5s": 0.033, "In 5p": 0.065, "Ga 4s": 0.009, "Ga 4p": 0.004, "Te 5s": 0.006, "Te 5p": 0.034}}, "structure": {"cell": {"a": 8.41, "c": 6.743}, "sites": [["In", "4a", 0, 0, 0.25], ["Ga", "4b", 0, 0.5, 0.25], ["Te", "8h", 0.1717, 0.6717, 0]], "relaxed_in": "r²SCAN+rVV10", "starting_structure": "a calculated one from the Materials Project"}, "ground_state": {"method": "r²SCAN+rVV10", "program": "our DFT code", "energy_above_hull_meV_per_atom": 79, "magnetic_order": "none"}, "notes_on_the_results": {"notes": ["Part of In 5p lies far down, among the s bands, which pull its lower mark down to −11.7 eV, and can pull its centre too, which comes out at −4.52 eV, so neither is given as a value.", "Part of Ga 4p lies far down, among the s bands, which pull its lower mark down to −11.8 eV, and can pull its centre too, which comes out at −5.45 eV, so neither is given as a value.", "Within 1.5 eV of the Fermi level the density of states, per eV and atom and averaged over about 0.1 eV, is highest (0.79) at the lower end of that range. Within 1.5 eV of the Fermi level it is lowest (0.037) at −0.05 eV.", "The remaining notes are on the crystal's structure and ground state.", "The ground state's bands, in r²SCAN+rVV10, touch or overlap only slightly, and that functional can close a real gap."]}, "run_times": {"this_property": ["Our DFT code, r²SCAN+rVV10 single point with density of states (8 atoms, 7×7×7 k-mesh, 13×13×13 k-mesh for the density of states): 19 s on 16 vCPUs (AMD EPYC)."]}}